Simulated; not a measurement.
{"formula": "Sc8SnS4", "space_group": "I4/m", "property": "Bader charges", "method": {"name": "r²SCAN, with Bader's analysis of the density", "program": "our DFT code", "known_error": "In our tests on over 100 crystals, our DFT code's and VASP's mean charges of an element differed by 0.01 e in the median, and by about 0.3 e at most, in perchlorates, where our DFT code's match a calculation with all the electrons."}, "notes": ["Sites are numbered by element in the order of the structure's list, and are given only where an element's atoms differ by 0.05 e or more.", "A Bader charge is not an oxidation state: in a salt it's usually smaller, and in an alloy it also counts how the atoms share the space.", "Our own script averages the atoms' charges, and gives any maximum of the density on a bond between two like atoms of a non-metal or metalloid to those atoms.", "Electrons between the atoms, as in an electride, count as an atom's unless the density has a maximum there.", "The values leave out spin–orbit coupling."], "structure": {"cell": {"a": 12.139, "c": 3.637}, "sites": [["Sc", "8h", 0.0471, 0.3476, 0], ["Sc", "8h", 0.3334, 0.3712, 0], ["Sn", "2a", 0, 0, 0], ["S", "8h", 0.1553, 0.6893, 0]], "relaxed_in": "r²SCAN", "starting_structure": "a calculated one from the Alexandria database"}, "values": {"mean_charges_e": {"Sc": 1.19, "Sn": -2.11, "S": -1.85}, "charges_of_unlike_sites_e": {"Sc1": 1.11, "Sc2": 1.27}, "mean_basin_volumes_Å3": {"Sc": 15.5, "Sn": 43.7, "S": 25.1}}, "ground_state": {"method": "r²SCAN", "program": "our DFT code", "energy_above_hull_meV_per_atom": 105, "magnetic_order": "none"}, "run_times": {"this_property": ["Our DFT code, r²SCAN single point with Bader charges (13 atoms, 324 k-points): 13 s on 16 vCPUs (AMD EPYC)."]}}